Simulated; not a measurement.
{"formula": "RbTiO(PO4)", "space_group": "Pna2_1", "property": "point defect", "of": {"defect": "O vacancy", "site": ["O", "4a", 0.2227, 0.5511, 0.6837]}, "method": {"name": "HSE06 supercell at one k-point, with the atoms held where r²SCAN left them after a search in PBEsol, and corrected for its size", "program": "VASP 6.6.1, with our DFT code for the band gap and the permittivities, and pydefect 0.10.1 for the correction", "known_error": "Seven anion vacancies' levels were 0.5 eV from measured ones on average."}, "notes": ["The remaining notes are on the crystal's structure and ground state.", "In a wide-gap oxide of Ti, V, Nb, Ta, Mo or W, the gap in r²SCAN is typically 0 to 15% below the measured edge of absorption, by our tests."], "caution": "Some of these results are doubtful; see the notes after them.", "structure": {"cell": {"a": 12.981, "b": 6.525, "c": 10.551}, "sites": [["Rb", "4a", 0.1064, 0.1912, 0], ["Rb", "4a", 0.1165, 0.7828, 0.2487], ["Ti", "4a", 0.1287, 0.4986, 0.5675], ["Ti", "4a", 0.2466, 0.7622, 0.817], ["P", "4a", 0.0004, 0.3351, 0.3123], ["P", "4a", 0.1799, 0.0029, 0.5602], ["O", "4a", 0.0138, 0.4804, 0.4244], ["O", "4a", 0.0139, 0.5388, 0.6894], ["O", "4a", 0.095, 0.8035, 0.8337], ["O", "4a", 0.0978, 0.203, 0.292], ["O", "4a", 0.1133, 0.1922, 0.5887], ["O", "4a", 0.1141, 0.8136, 0.5301], ["O", "4a", 0.2208, 0.4589, 0.4306], ["O", "4a", 0.2227, 0.5511, 0.6837], ["O", "4a", 0.249, 0.4596, 0.1742], ["O", "4a", 0.2488, 0.5438, 0.9449]], "relaxed_in": "r²SCAN", "starting_structure": "a measured one from the Crystallography Open Database"}, "values": {"stable_charges": null, "transition_levels": null}, "ground_state": {"method": "r²SCAN", "program": "our DFT code", "energy_above_hull_meV_per_atom": 0, "magnetic_order": "none"}, "notes_on_the_results": {"notes": ["Charges from +2 to 0 were calculated, in a supercell of 128 atoms whose images lie 12.4 Å apart. There, at one mean-value k-point, away from Γ, VASP relaxed seven defect structures with PBEsol, and then, with r²SCAN, the best at each charge that the defect held. A relaxation stops, often at its first step in the second functional, once it is predicted to gain under 4 meV more in the first or 8 meV in the second, and that gain is counted. One that runs out of steps may have up to 50 meV left. The size correction (after Kumagai and Oba) uses a static permittivity of 13 to 28 by axis. Of three sites it is on the one that is lowest at a charge of +2, by 0.49 and 0.65 eV in PBEsol. Its other charges were started only there, and on another site its levels may differ. Of the ten sites that O has, only three were calculated.", "VASP then ran HSE06 on three of the defect's structures and on the perfect cell, with the atoms held. Those are the states that were stable in r²SCAN or might become so, and the hybrid hasn't tested any other charge. The valence-band top is the perfect cell's highest level, moved by r²SCAN's step from its k-point to the true top, and the gap of 4.8 eV is HSE06's by our DFT code.", "Its levels in HSE06 aren't settled, since not every run finished soundly.", "Counting from the valence-band top, the study from r²SCAN's energies, in the same gap, has (+2/+1) at 3.61 eV; (+1/0) not settled.", "These further numbers aren't settled. By HSE06's own states, at +2 and +1, (+2/+1) lies 1.24 eV below the conduction-band bottom."]}, "run_times": {"this_property": ["Our DFT code, r²SCAN single point (64 atoms, 12 k-points): 22 s on 4 vCPUs (AMD EPYC).", "Our DFT code, HSE06 single point (64 atoms, 8 k-points): 4.4 min on 32 vCPUs (Intel Xeon).", "Our DFT code, r²SCAN single point with band energies (64 atoms, 45 k-points, bands at 4 k-points): 23 s on 16 vCPUs (AMD EPYC).", "Our DFT code, r²SCAN DFPT Γ-point phonons, permittivity and Born charges with their ground state (64 atoms, 12 k-points, further k-points of its own for the field's response): 13 min on 16 vCPUs (Intel Xeon).", "pydefect, finite-size charge corrections, 9 runs: 2 to 4 s each on 4 vCPUs, summing to 20 s.", "Its runs, timed or not, include those on the perfect crystal, and the semilocal search for the defect's structures."]}}